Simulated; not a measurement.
{"material": "amorphous Al₄₁La₃₀Y₂₁Hf₈ oxide", "nominal_atomic_percent": {"Al": 16.14, "Hf": 3.15, "La": 11.81, "O": 60.63, "Y": 8.27}, "how_its_cells_were_made": "The learned potential PET-MAD-S 1.6 cooled 6 melts of about 100 atoms (starting temperature 3600 to 4300 K) at 80 to 95 K/ps, with its pressure corrected to DFT's, to 45% of their starting temperature, and then to 300 K in a few ps. VASP, in r²SCAN+rVV10 without spin, then relaxed each glass's atoms and volume at 0 K. Springs kept the hot anions from pairing. So fast a quench leaves more disorder than a real glass has, and the composition may really crystallise or unmix.", "cell": "Number 2 of 6. One cell's values scatter about the glass's.", "atoms_in_the_cell": {"Al": 16, "Hf": 3, "La": 12, "O": 60, "Y": 8}, "structure": {"method": "A learned potential's quench, last relaxed in r²SCAN+rVV10 by our DFT code.", "cubic_cell_side_angstrom": 11.143, "positions_angstrom": {"Al": [[1.86, 6.92, 6.33], [6.98, 1.34, 4.87], [0.31, 0.61, 6.51], [7.17, 9.45, 3.24], [1.13, 7.08, 8.93], [11.05, 8.98, 6.96], [10.6, 5.43, 11.01], [3.16, 4.82, 6.88], [10.51, 5.95, 2.76], [2.69, 9.22, 9.47], [1.16, 3.59, 1.81], [9.44, 8.72, 3.96], [5.96, 8.76, 8.87], [3.81, 9.52, 6.77], [4.62, 11.0, 3.88], [8.29, 3.61, 2.72]], "Hf": [[8.99, 2.6, 7.18], [2.04, 0.51, 1.14], [7.61, 9.81, 11.13]], "La": [[8.95, 6.08, 5.71], [4.4, 8.91, 1.26], [5.53, 3.9, 4.14], [4.66, 3.48, 0.44], [5.63, 7.08, 5.66], [8.32, 2.98, 10.61], [1.73, 9.64, 4.05], [7.98, 9.99, 6.68], [3.21, 1.52, 6.55], [1.57, 2.74, 9.48], [5.84, 3.75, 8.07], [6.92, 6.24, 0.92]], "O": [[7.76, 8.1, 4.33], [4.12, 2.06, 8.45], [2.9, 3.95, 2.05], [0.95, 1.9, 2.16], [0.99, 0.95, 8.09], [1.16, 8.82, 8.52], [8.72, 0.37, 11.09], [6.74, 4.01, 1.87], [9.77, 9.33, 8.15], [8.08, 3.98, 8.25], [4.4, 8.51, 9.68], [0.99, 10.16, 6.2], [3.77, 10.6, 5.38], [0.4, 0.67, 11.03], [5.27, 1.43, 4.3], [7.18, 1.75, 6.6], [3.02, 8.15, 5.95], [0.4, 4.0, 0.23], [7.01, 8.6, 1.58], [9.8, 2.15, 8.99], [4.63, 5.73, 7.53], [3.27, 1.54, 11.11], [5.38, 9.51, 3.4], [1.07, 1.6, 5.28], [2.48, 9.96, 11.09], [0.6, 4.73, 3.12], [2.26, 8.06, 2.39], [2.26, 6.21, 7.92], [5.87, 5.08, 10.24], [7.01, 7.94, 10.09], [2.3, 5.54, 5.36], [3.3, 10.99, 2.68], [5.48, 8.97, 7.15], [7.87, 7.46, 7.28], [7.3, 10.82, 4.55], [8.96, 5.21, 3.1], [10.55, 7.39, 3.73], [6.86, 5.15, 5.58], [8.85, 5.42, 10.92], [9.73, 0.68, 6.75], [9.9, 9.23, 5.53], [10.87, 6.23, 9.45], [1.88, 3.61, 7.2], [3.42, 10.38, 8.24], [9.64, 8.95, 10.83], [4.8, 6.06, 3.78], [7.74, 2.69, 4.09], [10.98, 6.53, 1.18], [6.85, 10.28, 9.1], [8.96, 9.93, 2.75], [10.02, 3.91, 6.05], [5.78, 10.63, 0.41], [4.42, 6.51, 0.98], [6.2, 2.23, 10.16], [0.61, 10.28, 2.12], [4.21, 3.6, 6.03], [0.17, 7.24, 6.65], [3.15, 4.3, 10.06], [2.08, 7.48, 10.38], [9.25, 2.63, 1.68]], "Y": [[10.06, 0.62, 1.71], [10.34, 0.03, 9.38], [3.99, 6.23, 9.79], [2.97, 6.03, 2.72], [4.94, 0.52, 9.77], [0.64, 8.53, 0.74], [8.98, 7.44, 9.22], [0.82, 3.73, 5.22]]}}, "density": {"method": "The volume that VASP's r²SCAN+rVV10 gave after the learned potential's quench.", "known_error": "It was 4% from the measured density (root mean square) in 45 oxide glasses and dense films.", "g_per_cm3": 5.17}, "thermal_conductivity": {"method": "Calculated by the harmonic theory of Allen and Feldman, in r²SCAN+rVV10 without spin, by our plane-wave PAW DFT code. That relaxed the cell's atoms again at its volume, to 0.003 eV/Å, and found its force constants by perturbation theory, at 500 eV and Γ. They were interpolated to 4×4×4 wavevectors, with the long-ranged forces of the Born charges. A mode's diffusivity sums its couplings to the others by the heat flux, and we gave that sum's delta function a Gaussian's standard deviation of 1.1 meV, which is four spacings of the lower half of the modes. The modes have Bose–Einstein statistics, and the structure is frozen at every temperature. Anharmonicity, the long free paths of sound waves, any electrons' heat and a film's interfaces are left out.", "known_error": "It usually reads low, and it failed its check on films. For about 55 bulk oxide glasses at room temperature, it gave a median 0.8 of the measured value, and 0.65 to 1.1 for eight in ten. About a quarter of those were measured as diffusivities, which we multiplied by our own heat capacities. For 19 oxide and nitride films the median was 0.8 too, but that range was 0.5 to 1.6, and it predicted the changes between one laboratory's films no better than assuming none. In–Zn and In–Ga–Zn oxides read 0.45 to 0.75, and no oxide of Hf or Zr could be checked. Other temperatures are nearly unchecked, and the cold values can be much lower still, as Si₃N₄'s was at 100 K.", "at_300_k_w_per_m_k": 0.763, "along_x_y_and_z_at_300_k_w_per_m_k": [0.774, 0.788, 0.727], "by_temperature_w_per_m_k": {"100 K": 0.374, "150 K": 0.523, "200 K": 0.632, "250 K": 0.709, "300 K": 0.763, "400 K": 0.831, "500 K": 0.869, "600 K": 0.891}}, "dielectric_response": {"method": "Perturbation theory in r²SCAN+rVV10 by our DFT code, on a shifted 2×2×2 mesh, with the ions' part from the harmonic modes at Γ. One soft mode can dominate that part in a cell.", "known_error": "These weren't themselves checked against measurements. In 356 oxide cells both constants were a median 2% above those of a method in VASP, whose static constant erred by about 25% against measured oxides. That one was 1.6 to 1.8 times too high for five of nine films with much La or Zr, and only 0.4 to 0.6 of the four highest measured constants, those of Nb₂O₅, SrTa₂O₆, LaLuO₃ and a bismuth borate.", "electronic_dielectric_constant": 3.58, "static_dielectric_constant": 18.2, "mean_born_charges_e": {"Al": 2.7, "Hf": 4.51, "La": 3.95, "O": -2.23, "Y": 3.69}}, "run_times": ["r²SCAN+rVV10 relaxation, perturbation theory with a field and Allen–Feldman sums in our DFT code (99 atoms): 587 s on 16 vCPUs (AMD EPYC)."]}